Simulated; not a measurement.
{"formula": "Ba3Cu2Ga4", "space_group": "P-6m2", "property": "magnetic ground state among collinear orders", "method": {"name": "r²SCAN", "program": "dft", "known_error": "On metals with no moment on V to Ni or in an f shell in our tests, it told rightly whether a magnet has a net moment or is an antiferromagnet in 4 of 7, gave moments to 7 of 18 that have no magnetic order, and made weak magnets' moments several times too large. Its competing phases and elements may have used any of our builds. Put on one zero, their energies agreed within 0.13 meV per atom in nine of ten, but about one magnetic run in fifty ended in another state."}, "notes": ["The moments are spins alone, and a site's is that within a sphere whose radius is about 0.4 of its atom's shortest bond.", "A label such as Ga1 counts that element's sites, in the structure's order.", "This is the lowest state found from seven collinear starts."], "caution": "Some of these results are doubtful; see the notes after them.", "structure": {"cell": {"a": 4.373, "c": 29.801}, "sites": [["Ba", "2g", 0, 0, 0.0757], ["Ba", "2g", 0, 0, 0.2476], ["Ba", "2g", 0, 0, 0.4129], ["Cu", "1c", "1/3", "2/3", 0], ["Cu", "1e", "2/3", "1/3", 0], ["Cu", "2h", "1/3", "2/3", 0.3302], ["Ga", "1d", "1/3", "2/3", 0.5], ["Ga", "1f", "2/3", "1/3", 0.5], ["Ga", "2h", "1/3", "2/3", 0.1599], ["Ga", "2i", "2/3", "1/3", 0.1601], ["Ga", "2i", "2/3", "1/3", 0.3299]], "relaxed_in": "r²SCAN", "starting_structure": "a calculated one from the Alexandria database"}, "values": {"magnetic_order": "ferromagnetic", "kind_of_order_is_decided_in_this_method": false, "net_moment_μB_per_formula_unit": 0.28, "magnetisation_T": 0.013, "site_moments_μB": {"Ga1": -0.05, "Ga2": 0.05, "Ga3": -0.04, "Ga4": 0.03, "Ga5": 0.05}, "spin_polarisation_at_fermi_level_percent": -13}, "ground_state": {"method": "r²SCAN", "program": "dft", "energy_above_hull_meV_per_atom": 63}, "notes_on_the_results": {"notes": ["Its moments are too faint for the states to be ranked, so the kind of order isn't decided.", "The polarisation is averaged over about 0.1 eV, and is negative since it favours the minority spin.", "DFT often gives a metal weak moments that the real one lacks, so this one's may not be real."]}}